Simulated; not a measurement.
{"material": "amorphous SiO₂/largely crystalline HfO₂ with an oxide layer of Ce, at 10.9×10¹⁴ cations/cm²", "family": "thinner and thicker dipole layers between amorphous silica and largely crystalline hafnia", "design": {"dopant": "Ce", "codopant": null, "share": 50, "cations": 12}, "added_cations_1e14_per_cm2": {"Ce": 10.88}, "method": "Learned potentials made this structure. NEP89 quenched the two films, and PET-MAD relaxed them, and then, with every mass set to 25 u, melted the middle of the stack at 5000 K, held it at 3200 K for 4.5 ps, cooled it to 1400 K in 9 ps and then to 100 K, and relaxed it. r²SCAN at 500 eV (PAW, Γ point, dipole correction) then relaxed it for up to 12 steps, towards 0.12 eV/Å. Atoms tagged 0 stayed where the potentials put them, and those tagged 2 moved as one body. The undoped stacks' and crystalline oxides' values were calculated beforehand in the DFT code, with the same PAW files. A threshold shift is the vacuum step of a blank, which is the same stack with a layer of HfO₂, less this stack's. The blank's layer has as many cations as this one. What HSE06 adds to the blank is taken from a blank with eight. No cell was tested for whether bonds still join the silica to the hafnia.", "check_against_measurements": "At this dose the method failed its check. With La, Al and Y, mean shifts from the blank were 0.37 V off, where predicting no shift gives 0.29, though the three came out in the measured order. From the stack with no layer, which wasn't the check's zero, they were 0.20 V off. The measured values were interpolated or scaled from other doses, and the other elements and quantities are unchecked at this one. No measured shift was compared for Ce.", "limits": "There is no silicon channel, gate metal or fixed charge, and the layer was put at the interface by hand. The potentials have no explicit long-range electrostatics. PET-MAD's energies favour large dipoles more than r²SCAN's do, so it probably exaggerates differences between layers. The slab's free faces can set its gap. The melt's height is fixed by an assumed volume for each oxide, which the added thickness mostly repeats.", "note": "This is one small glass. Its step scatters from glass to glass by 0.6 to 1.2 V, depending on the layer, so only the mean of many is a prediction. A state's shares are as the DFT code divides it among the atoms, and another division would give other shares.", "zero_of_the_shifts": "The blank only adds HfO₂ to HfO₂, which should shift nothing, yet its vacuum step lies 0.41 ± 0.05 V from that of the stack with no layer, for an unknown cause. So the zero of these shifts is unsure by about that much, and those from the blank were mostly more negative than the measured ones.", "threshold_shift_of_all_cells_V": {"mean": -0.742, "standard_error": 0.063, "cells": 125, "mean_from_the_stack_with_no_layer": -0.341}, "r2SCAN": {"vacuum_step_hafnia_less_silica_eV": -2.015, "slab_gap_eV": 1.705, "highest_filled_state_shares": {"O": 0.85, "Si": 0.0, "Hf": 0.02, "Ce": 0.12}, "lowest_empty_state_shares": {"O": 0.03, "Si": 0.0, "Hf": 0.0, "Ce": 0.97}, "threshold_shift_V": 0.985, "largest_force_left_eV_per_angstrom": 0.115, "dopants": {"Ce": {"effective_coordination_number": 5.55, "oxygen_bond_angstrom": 2.251, "share_of_its_oxygens_on_Si": 0.47, "share_of_its_oxygens_on_Hf": 0.45}}, "Si_O_Si_bridges": 35, "oxygens_on_one_Si": 26, "O_O_bonds": 0}, "structure_from_the_learned_potentials": {"cell_angstrom": [10.5, 10.5, 31.0], "elements": "O Si O Si O O Si Si O Si O Si O O O O Si O O O O Si Si O O O Si O O O O O Si O O O O Si O O O O Si O O Si Si Si O O O Si O O Si O O O O O O Si Si O O O O O Si Si Si Si O Hf O O Hf O O O Hf Hf O O O Hf O Hf O Hf O O Hf O O O O Hf O O O O O Hf Hf O O Hf Hf O O Hf Hf O Hf O O Hf O O O O O O O O Hf O Hf O Hf O O O O O O Hf O O O Hf Hf Hf Ce Ce Ce Ce O O O O O O Ce O O O O O Ce O O Ce Ce O O O O Ce Ce O O O Ce Ce O O O O", "tags": "001110000111110001010111100110010101011101101011111100110110000000000011112222222112121111212222121111112121222222222121111222211122121211112111111111111111111111111111111111111111", "positions_angstrom": [[10.264, 2.8, 5.431], [2.263, 7.018, 6.975], [2.319, 3.174, 20.705], [9.2, 1.392, 15.108], [6.277, 5.952, 9.942], [3.798, 2.827, 8.22], [10.419, 5.594, 7.47], [8.931, 3.667, 5.939], [3.517, 6.931, 5.972], [4.206, 3.399, 16.664], [3.887, 9.787, 10.292], [3.916, 3.034, 9.798], [5.508, 3.073, 10.147], [6.147, 8.548, 10.439], [2.628, 7.058, 8.555], [5.298, 7.05, 7.796], [6.586, 6.3, 8.388], [4.19, 6.859, 11.276], [7.691, 7.498, 8.453], [8.897, 6.696, 10.551], [1.378, 5.684, 6.792], [4.338, 1.947, 13.876], [6.617, 0.022, 14.826], [9.204, 2.536, 9.939], [0.548, 0.493, 10.902], [4.754, 1.205, 6.278], [3.985, 2.627, 6.616], [6.028, 0.641, 10.852], [1.978, 6.854, 12.688], [5.816, 10.239, 8.249], [1.142, 0.468, 6.061], [7.509, 2.48, 11.987], [9.658, 3.0, 8.501], [9.546, 7.768, 15.738], [2.437, 2.69, 6.067], [9.674, 0.209, 20.312], [10.167, 6.987, 8.247], [6.054, 2.187, 11.39], [3.204, 4.436, 10.152], [0.344, 5.093, 11.356], [7.506, 3.908, 5.153], [2.891, 1.363, 13.488], [5.459, 9.936, 9.898], [3.308, 9.922, 7.371], [6.293, 6.833, 12.582], [5.055, 7.336, 6.208], [0.351, 9.744, 9.923], [9.048, 7.61, 9.249], [7.987, 0.651, 14.302], [5.305, 0.654, 14.096], [9.376, 9.141, 9.636], [9.59, 5.996, 11.831], [1.452, 8.335, 6.467], [1.031, 9.946, 8.467], [0.885, 8.055, 12.567], [3.496, 4.805, 17.082], [5.306, 8.948, 5.985], [4.112, 3.034, 15.074], [1.054, 2.026, 18.014], [5.923, 6.235, 5.343], [10.247, 4.506, 8.653], [1.723, 9.815, 7.046], [6.281, 4.722, 5.914], [6.855, 5.044, 7.404], [4.933, 3.802, 5.986], [8.547, 2.899, 7.322], [9.44, 5.187, 6.249], [0.447, 2.175, 7.916], [0.943, 2.064, 6.346], [4.836, 10.209, 6.943], [0.968, 4.162, 20.477], [5.799, 7.07, 11.045], [2.529, 0.238, 20.074], [2.584, 6.325, 18.111], [0.833, 6.432, 25.784], [0.828, 8.874, 25.845], [9.582, 2.486, 25.422], [2.578, 6.481, 23.825], [4.328, 6.431, 25.782], [2.58, 1.233, 23.841], [2.579, 7.727, 25.414], [4.331, 4.079, 20.685], [0.998, 4.936, 19.054], [9.579, 9.206, 24.032], [7.808, 5.352, 22.193], [6.082, 2.486, 25.423], [6.057, 5.282, 20.23], [6.049, 1.473, 21.728], [0.823, 9.843, 18.291], [2.599, 6.753, 21.627], [6.076, 6.485, 23.824], [9.227, 5.6, 20.161], [0.832, 5.068, 24.307], [2.58, 3.951, 24.025], [7.83, 8.874, 25.847], [0.83, 3.63, 25.841], [9.599, 8.171, 19.987], [9.579, 7.729, 25.415], [4.338, 7.78, 21.804], [7.898, 7.933, 21.957], [0.837, 7.152, 17.605], [4.328, 5.314, 22.248], [4.304, 0.093, 22.137], [9.526, 6.823, 21.685], [4.33, 10.32, 24.323], [5.786, 3.557, 17.04], [9.582, 6.481, 23.828], [0.799, 9.344, 20.336], [7.831, 10.322, 24.325], [6.081, 3.956, 24.028], [7.831, 1.188, 25.8], [2.58, 2.483, 25.423], [0.83, 10.32, 24.324], [9.584, 3.952, 24.023], [7.833, 5.068, 24.304], [0.833, 1.186, 25.8], [4.328, 8.872, 25.843], [9.414, 1.526, 21.782], [4.331, 1.186, 25.798], [4.347, 2.608, 22.113], [8.146, 2.32, 19.229], [7.513, 7.32, 17.835], [0.988, 5.227, 21.826], [6.081, 9.21, 24.035], [7.833, 3.63, 25.838], [6.08, 1.237, 23.841], [6.079, 7.728, 25.414], [2.631, 10.141, 16.227], [2.722, 1.357, 21.77], [5.745, 2.758, 20.035], [4.33, 5.067, 24.306], [2.579, 9.206, 24.032], [7.824, 0.119, 22.129], [9.581, 1.232, 23.842], [0.88, 0.354, 22.143], [7.828, 6.433, 25.778], [2.348, 7.977, 19.887], [7.83, 4.112, 20.264], [0.839, 7.895, 21.905], [7.728, 2.67, 21.859], [4.329, 3.629, 25.839], [2.487, 0.657, 17.96], [7.874, 9.414, 20.292], [6.198, 6.728, 21.711], [4.088, 6.69, 13.648], [6.173, 5.773, 17.426], [6.374, 1.452, 18.136], [2.626, 0.212, 11.762], [7.936, 5.62, 15.845], [6.664, 8.922, 14.735], [4.385, 10.159, 18.172], [5.478, 6.674, 15.427], [3.234, 5.633, 19.986], [9.926, 7.329, 12.772], [4.422, 9.072, 19.981], [10.228, 3.131, 20.821], [9.944, 2.283, 13.978], [7.873, 4.738, 18.295], [5.029, 2.652, 12.596], [3.794, 2.178, 17.627], [7.781, 6.991, 14.452], [2.775, 7.433, 15.988], [10.184, 0.298, 15.837], [4.448, 8.783, 16.207], [9.374, 6.364, 17.933], [1.139, 9.287, 13.522], [8.557, 2.116, 16.42], [6.317, 8.061, 20.111], [3.127, 1.895, 10.612], [2.245, 6.19, 10.414], [0.827, 8.832, 15.9], [6.146, 0.176, 20.182], [8.661, 5.046, 12.714], [4.043, 8.572, 13.866], [9.705, 1.136, 18.063], [9.5, 2.964, 12.021], [4.373, 7.406, 18.09], [1.064, 8.5, 10.917], [7.959, 10.249, 18.407], [6.163, 0.289, 16.364]]}, "structure_after_r2SCAN": {"cell_angstrom": [10.5, 10.5, 31.0], "elements": "O Si O Si O O Si Si O Si O Si O O O O Si O O O O Si Si O O O Si O O O O O Si O O O O Si O O O O Si O O Si Si Si O O O Si O O Si O O O O O O Si Si O O O O O Si Si Si Si O Hf O O Hf O O O Hf Hf O O O Hf O Hf O Hf O O Hf O O O O Hf O O O O O Hf Hf O O Hf Hf O O Hf Hf O Hf O O Hf O O O O O O O O Hf O Hf O Hf O O O O O O Hf O O O Hf Hf Hf Ce Ce Ce Ce O O O O O O Ce O O O O O Ce O O Ce Ce O O O O Ce Ce O O O Ce Ce O O O O", "tags": "001110000111110001010111100110010101011101101011111100110110000000000011112222222112121111212222121111112121222222222121111222211122121211112111111111111111111111111111111111111111", "positions_angstrom": [[10.264, 2.8, 5.431], [2.263, 7.018, 6.975], [3.11, 3.333, 20.498], [9.742, 1.49, 14.991], [6.316, 5.95, 9.947], [3.798, 2.827, 8.22], [10.419, 5.594, 7.47], [8.931, 3.667, 5.939], [3.517, 6.931, 5.972], [4.857, 3.499, 16.568], [3.992, 9.786, 10.306], [4.048, 3.048, 9.776], [5.661, 3.018, 10.016], [6.274, 8.568, 10.436], [2.628, 7.058, 8.555], [5.298, 7.05, 7.796], [6.586, 6.3, 8.388], [4.365, 6.922, 11.38], [7.691, 7.498, 8.453], [8.933, 6.642, 10.53], [1.378, 5.684, 6.792], [4.692, 1.972, 13.806], [7.168, 0.188, 14.609], [9.24, 2.498, 9.936], [0.614, 0.476, 10.921], [4.754, 1.205, 6.278], [3.985, 2.627, 6.616], [6.154, 0.639, 10.843], [2.181, 6.915, 12.74], [5.816, 10.239, 8.249], [1.142, 0.468, 6.061], [7.63, 2.531, 11.961], [9.658, 3.0, 8.501], [10.214, 7.765, 15.544], [2.437, 2.69, 6.067], [10.448, 0.36, 20.116], [10.167, 6.987, 8.247], [6.205, 2.205, 11.308], [3.448, 4.479, 10.201], [0.533, 5.154, 11.258], [7.506, 3.908, 5.153], [3.279, 1.276, 13.521], [5.554, 9.94, 9.893], [3.308, 9.922, 7.371], [6.545, 6.842, 12.562], [5.055, 7.336, 6.208], [0.414, 9.727, 9.938], [9.058, 7.601, 9.246], [8.554, 0.808, 14.086], [5.83, 0.811, 13.935], [9.436, 9.101, 9.711], [9.764, 6.008, 11.75], [1.452, 8.335, 6.467], [1.031, 9.946, 8.467], [1.087, 8.083, 12.521], [4.204, 4.931, 16.968], [5.306, 8.948, 5.985], [4.534, 3.038, 15.036], [1.828, 2.188, 17.664], [5.923, 6.235, 5.343], [10.247, 4.506, 8.653], [1.723, 9.815, 7.046], [6.281, 4.722, 5.914], [6.855, 5.044, 7.404], [4.933, 3.802, 5.986], [8.547, 2.899, 7.322], [9.44, 5.187, 6.249], [0.447, 2.175, 7.916], [0.943, 2.064, 6.346], [4.836, 10.209, 6.943], [1.761, 4.312, 20.274], [5.962, 7.095, 11.069], [3.28, 0.401, 19.865], [3.243, 6.494, 17.934], [1.611, 6.599, 25.562], [1.606, 9.04, 25.624], [10.361, 2.652, 25.201], [3.357, 6.648, 23.604], [5.106, 6.598, 25.561], [3.358, 1.4, 23.62], [3.357, 7.894, 25.193], [5.096, 4.243, 20.478], [1.775, 5.059, 18.84], [10.357, 9.373, 23.811], [8.576, 5.522, 21.968], [6.86, 2.652, 25.201], [6.796, 5.491, 20.02], [6.837, 1.65, 21.504], [1.555, 10.019, 18.114], [3.368, 6.914, 21.418], [6.854, 6.652, 23.603], [9.979, 5.745, 19.911], [1.61, 5.235, 24.086], [3.358, 4.118, 23.804], [8.609, 9.041, 25.626], [1.608, 3.797, 25.62], [10.347, 8.348, 19.822], [10.358, 7.896, 25.194], [5.101, 7.946, 21.597], [8.662, 8.093, 21.766], [1.467, 7.343, 17.503], [5.095, 5.472, 22.034], [5.069, 0.254, 21.914], [10.28, 6.971, 21.445], [5.108, 10.487, 24.102], [6.459, 3.683, 16.751], [10.361, 6.648, 23.607], [1.542, 9.486, 20.168], [8.609, 10.488, 24.104], [6.86, 4.123, 23.806], [8.609, 1.355, 25.579], [3.359, 2.65, 25.202], [1.608, 10.487, 24.102], [10.362, 4.118, 23.802], [8.612, 5.235, 24.083], [1.612, 1.353, 25.578], [5.106, 9.039, 25.622], [10.176, 1.694, 21.561], [5.109, 1.353, 25.577], [5.126, 2.762, 21.882], [8.99, 2.437, 19.145], [8.222, 7.399, 17.648], [1.768, 5.385, 21.602], [6.859, 9.377, 23.814], [8.612, 3.797, 25.616], [6.859, 1.404, 23.62], [6.857, 7.895, 25.193], [3.308, 10.223, 16.069], [3.494, 1.514, 21.557], [6.59, 2.993, 19.841], [5.108, 5.234, 24.085], [3.357, 9.373, 23.811], [8.584, 0.284, 21.907], [10.359, 1.399, 23.621], [1.66, 0.492, 21.938], [8.606, 6.6, 25.557], [3.094, 8.134, 19.691], [8.561, 4.275, 20.095], [1.602, 8.044, 21.718], [8.506, 2.846, 21.709], [5.108, 3.796, 25.618], [3.229, 0.794, 17.769], [8.631, 9.576, 20.079], [6.958, 6.922, 21.499], [4.368, 6.744, 13.734], [6.782, 5.891, 17.351], [7.207, 1.674, 17.903], [2.739, 0.255, 11.753], [8.498, 5.677, 15.708], [7.192, 9.086, 14.511], [5.097, 10.276, 17.957], [6.076, 6.836, 15.353], [3.997, 5.796, 19.786], [10.115, 7.377, 12.654], [5.173, 9.264, 19.792], [11.056, 3.267, 20.654], [10.452, 2.46, 13.902], [8.525, 4.781, 18.116], [5.17, 2.753, 12.475], [4.575, 2.338, 17.65], [8.201, 7.056, 14.334], [3.393, 7.416, 15.863], [10.746, 0.397, 15.666], [5.151, 8.937, 16.053], [10.041, 6.363, 17.616], [1.389, 9.35, 13.418], [9.069, 2.161, 16.32], [7.076, 8.244, 19.911], [3.235, 1.944, 10.626], [2.464, 6.234, 10.45], [1.422, 8.931, 15.799], [6.899, 0.378, 19.949], [8.9, 5.074, 12.712], [4.48, 8.655, 13.841], [10.49, 1.284, 17.907], [9.645, 2.96, 11.983], [5.068, 7.556, 17.914], [1.224, 8.506, 10.877], [8.713, 10.403, 18.202], [6.807, 0.441, 16.169]]}, "run_times": ["melt and quench of 2 cells with the learned potential PET-MAD, 64 runs (180 atoms): 2,544 to 5,465 s each on 4 vCPUs (AMD EPYC, Intel Xeon).", "r²SCAN relaxation, 127 runs (180 atoms): 558 to 12,392 s each on 16 vCPUs (AMD EPYC, Intel Xeon).", "HSE06 single point, 4 runs (180 atoms): 775 to 987 s each on 16 vCPUs (AMD EPYC, Intel Xeon)."]}